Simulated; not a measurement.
{"formula": "C16H22STi", "space_group": "P-1", "property": "spin–orbit splittings at the band edges", "method": {"name": "r²SCAN with spin–orbit coupling", "program": "dft", "known_error": "In our tests on 11 semiconductors with no atom heavier than tellurium, r²SCAN's split-off energies were typically 5% under the measured ones (in Carrier and Wei, arXiv:cond-mat/0403409), while its gaps are usually too narrow, and its spin splittings have had only one test against measurement (Sakano et al., arXiv:1205.3005)."}, "notes": ["The bands, and so the gap, were made self-consistent with spin–orbit coupling, with no atom moved.", "The crystal has an inversion, which with time reversal keeps every level twofold, so no band's spins are split.", "Coordinates of k are in the reciprocal axes of the conventional cell.", "The remaining notes are on the crystal's structure and ground state.", "In a crystal of molecules, the gap in r²SCAN+rVV10 was typically 35 to 45% narrower than by G₀W₀ in our tests."], "values": {"r²SCAN_gap_without_the_coupling_eV": 2.72, "r²SCAN_gap_with_the_coupling_eV": 2.72, "valence_top_at": "near k = (0.33, 0.42, −0.17)", "conduction_bottom_at": "near k = (0.44, −0.02, 0.4)", "valence_spin_splitting_meV": 0, "valence_spin_splitting_coefficient_α_eV_Å": 0, "conduction_spin_splitting_meV": 0, "conduction_spin_splitting_coefficient_α_eV_Å": 0}, "structure": {"cell": {"a": 6.828, "b": 7.736, "c": 14.864, "alpha": 75.09, "beta": 80.21, "gamma": 81}, "sites": [["Ti", "2i", 0.174, 0.2705, 0.1729], ["C", "2i", 0.1243, 0.2612, 0.0199], ["C", "2i", 0.1359, 0.0816, 0.075], ["C", "2i", 0.195, 0.633, 0.6854], ["C", "2i", 0.1886, 0.9618, 0.5976], ["C", "2i", 0.198, 0.7662, 0.6005], ["C", "2i", 0.2268, 0.4491, 0.6839], ["C", "2i", 0.2236, 0.713, 0.5161], ["C", "2i", 0.2402, 0.303, 0.7719], ["C", "2i", 0.2542, 0.4037, 0.5975], ["C", "2i", 0.2509, 0.5327, 0.5128], ["C", "2i", 0.2703, 0.5172, 0.167], ["C", "2i", 0.2774, 0.4785, 0.4214], ["C", "2i", 0.3015, 0.1051, 0.2882], ["C", "2i", 0.3112, 0.3241, 0.0121], ["C", "2i", 0.3298, 0.0338, 0.1014], ["C", "2i", 0.4376, 0.1839, 0.063], ["H", "2i", -0.0053, 0.3382, 0.99], ["H", "2i", 0.0154, -0.0021, 0.0954], ["H", "2i", 0.0631, 1.0085, 0.645], ["H", "2i", 0.1024, 0.3071, 0.8212], ["H", "2i", 0.1417, 0.4295, 0.4126], ["H", "2i", 0.1786, 0.0439, 0.5265], ["H", "2i", 0.19, 0.5526, 0.2315], ["H", "2i", 0.2287, 0.1578, 0.349], ["H", "2i", 0.2267, 0.8166, 0.451], ["H", "2i", 0.2525, 0.6326, 0.1075], ["H", "2i", 0.2707, 0.1706, 0.7558], ["H", "2i", 0.2823, 0.2626, 0.5964], ["H", "2i", 0.2943, 0.9604, 0.3034], ["H", "2i", 0.309, 0.5921, 0.3622], ["H", "2i", 0.3247, 0.9857, 0.6199], ["H", "2i", 0.3494, 0.456, 0.9742], ["H", "2i", 0.3586, 0.3195, 0.8091], ["H", "2i", 0.385, 0.9063, 0.1442], ["H", "2i", 0.4007, 0.3708, 0.4181], ["H", "2i", 0.43, 0.4848, 0.1745], ["H", "2i", 0.4594, 0.1286, 0.2742], ["H", "2i", 0.4116, 0.8086, 0.9261], ["S", "2i", 0.1731, 0.6978, 0.794]], "relaxed_in": "r²SCAN+rVV10", "starting_structure": "a measured one from the Crystallography Open Database"}, "ground_state": {"method": "r²SCAN+rVV10", "program": "dft", "energy_above_hull_meV_per_atom": 161, "magnetic_order": "none"}, "notes_on_the_results": {"notes": ["Without the coupling, neither edge is a threefold level that lies clear of the other bands, so no split-off energy is given."]}, "run_times": {"this_property": ["r²SCAN single point, 2 runs (80 atoms): 14 s (18 k-points) and 40 s (64 k-points) on 16 vCPUs (Intel Xeon).", "r²SCAN single point with band energies, 2 runs (80 atoms, 18 k-points): 51 s (bands at 53 k-points) and 56 s (bands at 95 k-points) on 16 vCPUs (Intel Xeon).", "r²SCAN+SOC single point with band energies (80 atoms, 18 k-points, with a search for the band edges over many further k-points): 69 s on 16 vCPUs (Intel Xeon).", "Together these used 61 vCPU-minutes."]}}